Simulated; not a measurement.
{"formula": "Cs2Bi2ZnSe5", "space_group": "Pnma", "property": "refractive index and optical absorption", "method": {"name": "r²SCAN+rVV10 by independent particles, moved to HSE06's gap, without excitons, local fields, phonons or spin–orbit coupling", "program": "dft", "known_error": "In our tests on 54 crystals with direct gaps over 1.2 eV, it missed the refractive index measured below the gap by 3% on average, while Abbe numbers were about a quarter too high, and absorption near the edge was often only half the measured."}, "notes": ["If p, d or f levels of Bi form a band edge, spin–orbit coupling mixes them, which can brighten a weak or forbidden transition, though not one that parity forbids, and can shrink the spread between polarisations.", "The onsets share the error of HSE06's gap. In our tests on 56 compounds of Tl, Pb or Bi, HSE06 without spin–orbit coupling missed the measured gap by 0.5 eV on average, and was usually too wide.", "The remaining notes are on the crystal's structure and ground state.", "Without spin–orbit coupling, the gap in r²SCAN+rVV10 of a compound of Pb, Bi or Po can be far wider than the real one, as it is in PbTe and Bi₂Te₃.", "With spin–orbit coupling a gap in r²SCAN+rVV10 is usually too narrow, so it needn't be nearer the real one than the gap without."], "caution": "Some of these results are doubtful; see the notes after them.", "values": {"refractive_index_at_long_wavelengths": 2.77, "electronic_permittivity": 7.7, "refractive_index_at_589_nm": 3.26, "refractive_index_at_589_nm_by_polarisation": {"along a": 2.87, "along b": 3.25, "along c": 3.63}, "birefringence_at_long_wavelengths": 0.271, "birefringence_at_589_nm": 0.752, "abbe_number": null, "onset_of_direct_absorption_at_1_per_μm_eV": 2.15, "onset_above_band_gap_eV": 0.12, "onset_of_direct_absorption_at_10_per_μm_eV": 2.76, "direct_absorption_at_589_nm_per_μm": 0, "efficiency_of_an_ideal_solar_cell_0.5_μm_thick_by_direct_absorption_percent": 18.2}, "structure": {"cell": {"a": 16.406, "b": 4.238, "c": 18.749}, "sites": [["Cs", "4c", 0.0049, 0.25, 0.1233], ["Cs", "4c", 0.46, 0.25, 0.8821], ["Bi", "4c", 0.253, 0.25, 0.5174], ["Bi", "4c", 0.2922, 0.25, 0.1985], ["Zn", "4c", 0.2034, 0.25, 0.8562], ["Se", "4c", 0.1041, 0.25, 0.7564], ["Se", "4c", 0.1362, 0.25, 0.9732], ["Se", "4c", 0.2134, 0.25, 0.3453], ["Se", "4c", 0.3214, 0.25, 0.6524], ["Se", "4c", 0.3674, 0.25, 0.0601]], "relaxed_in": "r²SCAN+rVV10", "starting_structure": "a measured one from the Crystallography Open Database"}, "ground_state": {"method": "r²SCAN+rVV10", "program": "dft", "energy_above_hull_meV_per_atom": 0, "magnetic_order": "none"}, "notes_on_the_results": {"notes": ["Every transition is moved up by 0.34 eV, which makes the least direct gap 2.12 eV, as in HSE06. The band gap in HSE06 is 2.03 eV, and without phonons nothing is absorbed between the two.", "The transition across r²SCAN+rVV10's least direct gap, at Γ, is weak: its Kane energy 2|p|²/m is 0.37 eV, as a mean over polarisations (0.00 along a, 0.00 along b and 1.1 along c). That is summed over the 2 transitions within about 0.03 eV of the lowest. The first transition at that point whose mean Kane energy is 1 eV or more lies 0.12 eV higher.", "Some polarisation reaches 1 per μm at 2.13 eV, and at 2.54 eV all of them do, a spread of 0.41 eV. By axis, it is first reached at 2.51 eV along a, 2.54 eV along b and 2.13 eV along c.", "Up to 9 eV, the mean ε₂, smoothed by 0.1 eV, has a peak of 14 at 4.1 eV.", "The mean index rises by 0.4445 from 656 to 486 nm, for an Abbe number of 5.1, which doesn't count, since the crystal absorbs at or near those wavelengths.", "Sunlight (AM1.5G) offers 13.8 mA/cm² above the band gap of 2.03 eV, of which a film 500 nm thick on a mirror, with no reflection at its front, absorbs 11.4 by direct transitions. With only the radiative loss of a perfect absorber with that gap, a film's efficiency would be 18.2%.", "Spin–orbit coupling, which is left out, narrows the least direct gap by 0.65 eV, and may move the onsets by as much. The absorption at 589 nm could then be much stronger. A solar cell's efficiency could be far from this one.", "The remaining notes are on the crystal's structure and ground state.", "The ground state's band edges weren't searched for again with spin–orbit coupling, so its gap with that may be too wide."]}, "run_times": {"this_property": ["HSE06 single point with band energies (40 atoms, 4 k-points, bands at 10 k-points): 79 s on 32 vCPUs (Intel Xeon).", "r²SCAN+rVV10 single point with independent-particle optics (40 atoms, 20 k-points, 10-point k-mesh for the optics, 504 bands, k·p interpolation between the k-points): 2.3 min on 16 vCPUs (AMD EPYC).", "r²SCAN+rVV10 single point with independent-particle optics (40 atoms, 20 k-points, 1 k-point for the optics, 77 empty bands): 86 s on 16 vCPUs (AMD EPYC).", "Together these used 1.7 vCPU-hours."]}}